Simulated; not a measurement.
{"fragment": "SiH3", "formula": "SiH3", "covered_by": "F*, 9 in the cell, or 5.7 a nm²", "face": "IrSi(011)", "about": "Part of a network of reactions for the thermal atomic layer deposition of IrSi on itself. The slab was cut from the crystal at rev-vdW-DF2's lattice (a = 5.556, b = 3.295, c = 6.265 Å), and is 7.4 Å thick, with its lowest 50% of atoms held and Si outermost. In rev-vdW-DF2 it had the lowest surface energy, by only 1 to 3%, of 38 endings of 9 low-index faces that aren't polar, each in its smallest cell, at chemical potentials midway between those of the film's equilibria with its two neighbouring solids. In rev-vdW-DF2's tests of this slab with Cl, CO and an adatom, a finer k-mesh than the energies' moved an energy of adsorption by up to 0.03 eV (1.6%), and more held layers by 0.07 eV (4.1%), where the percentages are of those energies' mean size.", "method": "Plane-wave PAW DFT in our DFT code. rev-vdW-DF2 made the structures and vibrations, from starts that learned potentials proposed, and r²SCAN+rVV10, optB88-vdW and RPBE are single points on those structures. optB88-vdW is close kin to rev-vdW-DF2, so their agreement shows little. RPBE has no dispersion, so it binds large fragments too weakly, to the slab and to each other. A star marks what is adsorbed. Energies are electronic, with no zero-point energy unless they say so. PET-MAD ran with D3 dispersion. The slab is Ir48Si48, with its lowest 48 atoms held, in a cell of 1.57 nm² by 22.5 Å, with a dipole correction. Its k-mesh is 2×2 shifted for structures and 2×2 shifted for energies, which are extrapolated from a Gaussian smearing of 0.2 eV. Each energy had a search for lower electronic states. rev-vdW-DF2's also tested for a magnet, and the other methods have spin only where it found one. In a bond or a structure the slab's atoms are marked (s) and the layer's (l), and z is from the slab's highest atom under the layer alone. Atoms count as bonded within 1.22 times the sum of their covalent radii plus 0.1 Å, and hollows of different stacking aren't told apart. Wavenumbers are with the slab held still, so by the reduced mass the stretch of a bond to one of its atoms is too low, by up to about half where that atom is much the lighter. The layer is held still too, so the stretch of a heavy atom's bond to one of its light atoms can be several times too low. The layer's copies are spectators, and whatever the equation names is added to them. Every structure has that same count, which stay whole on the slab but are arranged anew, and its energy is taken against the layer alone, as its own search arranged it, which needn't be the lowest way. What is added can squeeze the spectators into the rest of a small cell, which can cost more than on a wide face at this coverage. Only a metal atom that is added, bare or in a complex, may bond to spectators, and not if one of its ligands is their like. Any other bond to one counts as another species, and so as another step. Whether such a layer would form, or last at a process's temperature, isn't tested here.", "the_layer_alone_in_rev-vdW-DF2": {"copies_by_their_bonds": {"F to 1 Si": 9}, "it_rebuilds_the_face": "It moves atoms of the slab by up to about 1.0 Å."}, "known_errors": ["Against 9 binding energies of H, O and small molecules on Ru, Rh and Ir, derived from measurements, the mean absolute error was 0.33 eV (29% of the mean size) in rev-vdW-DF2, 0.49 (43%) in r²SCAN+rVV10, 0.33 (29%) in optB88-vdW and 0.29 (25%) in RPBE. In rev-vdW-DF2, all of them were too strong. RPBE's error is mostly that of NH₃ and two alkanes, which it binds too weakly or not at all. In rev-vdW-DF2, 7 differences between them of over 0.2 eV (0.61 on average) were 25% off, and 100% had the right sign. So rev-vdW-DF2 missed our pass mark (0.2 eV and 25%, with differences under 50% off and 85% right in sign). Trends between faces are barely tested. No measured case had a halogen, a precursor or a large ligand, or was on Mo or a compound.", "That check is of clean faces. Among spectators only two values were checked, water's binding among O on Ru and CO's barrier to burning among O on Rh (with 0.44 of a layer, against the measured 0.5), and the mean absolute error was 0.18 eV (20% of the mean size) in rev-vdW-DF2, 0.33 (37%) in r²SCAN+rVV10, 0.18 (21%) in optB88-vdW and 0.27 (30%) in RPBE. These are too few for a pass.", "A lower arrangement may exist. A fragment that is no step's reactant has seldom had such a start.", "Of 161 random states and tops on covered faces, a search twice as long from another seed found one lower by over 0.1 eV for 29 (18%), by 1.12 eV at most, and only a higher one for 25. It found one for 1 of the 2 that had none.", "In 14 random cases with no spin in the narrower cells, VASP's r²SCAN+rVV10 gave the saddles' heights over their two ends within 0.008 eV of this program's on average (1.0% of their mean size), and 0.04 eV at worst."], "search": "The learned potential PET-MAD relaxed 120 starts, and then 64 changes to the lowest. Some were set aside, as it broke up (11 starts); it bonded to a spectator (6 starts); a spectator rose out of contact with the slab (2 starts). Another learned potential relaxed the lowest again. DFT relaxed 4 of the proposed structures.", "reaction": "SiH4(g) → SiH3* + 0.5 H2(g)", "its_energy_eV": {"covered": {"rev-vdW-DF2": -1.56, "r²SCAN+rVV10": -1.81, "optB88-vdW": -1.43, "RPBE": -0.86, "range": "0.95 eV, 67% of their mean size (0.38 eV without RPBE)", "signs": "agree"}}, "in_rev-vdW-DF2": {"bonded": "Si to 2 Ir; H to 1 Ir", "bonds_to_the_slab_Å": {"Si1–Ir(s)": [2.37, 2.51], "H2–Ir(s)": [1.7]}, "own_bonds_Å": {"Si1–H2": 1.8, "Si1–H3": 1.49, "Si1–H4": 1.49}, "bader_charge_e": 0.68, "bader_charges_e": {"Si1": 2.19, "H2": -0.29, "H3": -0.59, "H4": -0.62}, "work_function_eV": {"the_layer_alone": 6.8, "with_it": 6.57}, "wavenumbers_cm-1": "125 223 330 418 511 562 688 921 945 1723 2172 2199", "to_the_nearest_spectators_Å": ["H2–F(l) 2.59", "Si1–F(l) 3.20", "Si1–F(l) 3.33"], "structure_Å": "Si1 0.00 0.00 0.71; H2 0.80 -1.61 0.58; H3 -0.83 -0.61 1.78; H4 0.93 0.99 1.32; Ir(s) -0.94 0.57 -1.38; Ir(s) 1.19 -1.33 -1.06; F(l) 2.16 -3.73 1.18; F(l) -3.11 -0.64 1.12; F(l) 3.29 -0.03 1.18"}, "notes": ["So that value says nothing of the layer's effect, and isn't given."], "doubts": ["Some of these results are doubtful; see the notes after them."], "notes_on_the_results": {"doubts": ["SiH3*, with the layer, moves an atom of the slab by about 1.79 Å, so it doesn't simply lie on the face as that was cut.", "In rev-vdW-DF2 3 of 4 starts of SiH3* didn't stay as they were. The lowest of those moved an atom of the surface by 1.9 Å, 0.02 eV below the given state, which may be short-lived."]}, "run_times": ["a search for a fragment's layers with the learned potential PET-MAD (120 atoms): 2,787 s on 16 vCPUs (AMD EPYC).", "anneals by molecular dynamics, and relaxations with a learned potential, and not DFT (105 atoms): 103 s on one shared H100.", "relaxations with a learned potential, and not DFT, 2 runs (105 to 109 atoms): 1 to 2 s each on one shared H100.", "rev-vdW-DF2 relaxation of a slab in our DFT code, 9 runs (105 to 109 atoms): 83 to 320 s each on 16 vCPUs (AMD EPYC, Intel Xeon).", "rev-vdW-DF2 single point on a slab in our DFT code, with a search for lower electronic states, 5 runs (105 to 109 atoms): 39 to 375 s each on 16 vCPUs (AMD EPYC).", "a search for a fragment's poses with the learned potential PET-MAD (100 atoms): 189 s on 16 vCPUs (AMD EPYC).", "a search for a fragment's poses among spectators with the learned potential PET-MAD (109 atoms): 579 s on 16 vCPUs (AMD EPYC).", "r²SCAN+rVV10 single point on a slab in our DFT code, with a search for lower electronic states, 3 runs (105 to 109 atoms): 220 to 338 s each on 16 vCPUs (AMD EPYC, Intel Xeon).", "optB88-vdW single point on a slab in our DFT code, with a search for lower electronic states, 3 runs (105 to 109 atoms): 34 to 63 s each on 16 vCPUs (AMD EPYC, Intel Xeon).", "RPBE single point on a slab in our DFT code, with a search for lower electronic states, 3 runs (105 to 109 atoms): 29 to 41 s each on 16 vCPUs (AMD EPYC, Intel Xeon).", "rev-vdW-DF2 force constants of an adsorbate by finite differences in our DFT code (109 atoms): 1,153 s on 16 vCPUs (Intel Xeon)."]}